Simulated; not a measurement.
{"formula": "BaP10", "space_group": "Cmc2_1", "property": "surface energy and band edges", "of": {"face": "(0 2 1)", "terminations": ["2 P (out of 5 P), with 2 P at 0.31 Å beneath it as cut", "3 P (out of 5 P), with P at 0.24 Å beneath it as cut"]}, "method": {"name": "r²SCAN on a slab", "program": "dft"}, "notes": ["The cut shares one plane's atoms unevenly between the two sides, and a face that ends in a whole plane can have very different values.", "The cut breaks 11.2 Ba–P (3.43 to 3.74 Å) and 1.1 P–P (2.20 Å) bonds per nm², besides 1.1 Ba–P (3.93 Å) contacts, for the two new faces together.", "The slab's two sides differ, so its energy and stress are their means, and any pair of numbers is in the order of the terminations.", "The slab is bare and stoichiometric. A learned potential (PET-OMat) chose its cut.", "The remaining notes are on the crystal's structure and ground state.", "The gap in r²SCAN is typically 20 to 30% too narrow, by our tests."], "caution": "Some of these results are doubtful; see the notes after them.", "values": {"mean_surface_energy_J_per_m2": null, "ionisation_energy_eV": null, "electron_affinity_eV": null}, "structure": {"cell": {"a": 6.485, "b": 12.864, "c": 12.119}, "sites": [["Ba", "4a", 0, 0.1868, 0], ["P", "4a", 0, 0.0682, 0.4482], ["P", "4a", 0, 0.0907, 0.726], ["P", "4a", 0, 0.1879, 0.5779], ["P", "4a", 0, 0.3901, 0.4005], ["P", "4a", 0, 0.4087, 0.2234], ["P", "4a", 0, 0.4471, 0.9404], ["P", "8b", 0.2453, 0.3746, 0.8409], ["P", "8b", 0.2496, 0.0228, 0.1906]], "relaxed_in": "r²SCAN", "starting_structure": "a calculated one from the Materials Project", "slab": {"atoms": 66, "thickness_A": 17.0, "surface_cell": {"a": 6.48, "b": 14.1, "gamma": 76.7}}}, "ground_state": {"method": "r²SCAN", "program": "dft", "energy_above_hull_meV_per_atom": 0, "magnetic_order": "none"}, "notes_on_the_results": {"notes": ["As cut, the slab has an electric field inside, from a polar cut or from charge that passes between its sides, and it wasn't relaxed. Another termination of this face needn't have one. Such a field tilts a slab's levels, and makes its energy depend on its thickness. So its figures are unreliable, and none is given as a value."], "on_the_method": {"known_error": "None applies, since it gives no value."}}, "run_times": {"this_property": ["The learned potential PET-OMat, first guess at the structure, which DFT may not use (22 atoms): 12 s on 4 vCPUs (AMD EPYC).", "The learned potential PET-OMat, screening and relaxations of candidate slabs, 5 runs (at most 128 atoms): from 63 s (1 face) to 4.8 min (13 faces) on 16 vCPUs, summing to 12 min.", "r²SCAN relaxation in a fixed cell, 9 runs (cell with vacuum): from 30 s (44 atoms, 6 k-points, 7 steps) to 5.5 min (110 atoms, 18 k-points, 7 steps) on 16 vCPUs (AMD EPYC), summing to 16 min.", "r²SCAN single point, 28 runs: from 14 s (44 atoms, 12 k-points) to 6.0 min (110 atoms, 36 k-points, cell with vacuum) on 16 vCPUs (AMD EPYC), summing to 46 min.", "r²SCAN single point, 7 runs: from 19 s (22 atoms, 32 k-points) to 59 s (22 atoms, 80 k-points) on 4 vCPUs (AMD EPYC), summing to 4.1 min.", "r²SCAN single point with band energies, 3 runs (bands at 14 k-points, cell with vacuum): from 75 s (66 atoms, 12 k-points) to 3.4 min (110 atoms, 10 k-points) on 16 vCPUs (AMD EPYC), summing to 5.9 min.", "r²SCAN single point with band energies, 2 runs (22 atoms, bands at 1 k-point): 21 s (24 k-points) and 30 s (75 k-points) on 4 vCPUs (AMD EPYC).", "HSE06 single point with band energies (22 atoms, 75 k-points, bands at 5 k-points): 61 s on 32 vCPUs (AMD EPYC).", "HSE06 single point, 3 runs (cell with vacuum): from 2.3 min (44 atoms, 2 k-points) to 27 min (44 atoms, 6 k-points) on 16 vCPUs (AMD EPYC), summing to 44 min.", "HSE06 single point (66 atoms, 8 k-points, cell with vacuum): 65 min on 32 vCPUs (AMD EPYC).", "Together these used 68 vCPU-hours.", "These runs were for 8 cuts of its faces together."]}}